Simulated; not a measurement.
{"property": "formation energy and charge levels of a defect in a 2D semiconductor or insulator", "host": "monolayer GaTe (GaSe type)", "formula": "GaTe", "defect": "Sb on a site of Te", "symbol": "Sb_Te", "series": ["Atoms on a site of Te, in monolayer GaTe, with what is put in changing", "Monolayers with Sb on the site of an anion, with the host changing"], "method": "Plane-wave PAW DFT in our DFT code, on a free-standing monolayer that repeats only in its plane, with no symmetry and no vibrations. r²SCAN+rVV10 made 57 rough relaxations in a cell of 36 sites at one k-point, from different sites, remade bonds, random moves and net spins, and from the lowest neutral shapes among 120 relaxations in a learned potential. The search had no starts from the learned potential PET-MAD. In 3,051 other cases its starts gave a neutral form over 0.1 eV (4% of a typical gap) below the other first starts' in 1.0%, and such a form of another defect in 2.4%. That test covered only neutral states. r²SCAN+rVV10 relaxed the lowest few at each charge in the main cell of 144 sites at Γ, and HSE06, which has no dispersion here, relaxed the lowest few of those, and each charge's shape at the next. r²SCAN+rVV10 also tried HSE06's lowest. rev-vdW-DF2 relaxed only r²SCAN+rVV10's lowest, or failing that HSE06's. Each of these three functionals has its own lattice, which is held. Forces were brought under 0.025 eV/Å. The charges from −2 to +2 were tried. The screened hybrid is a single point on HSE06's structure. It is r²SCAN with a share of exact exchange that follows the sheet's calculated screening, from 11% at short range to 100% at long range. Spin–orbit coupling is only in the values that name it, which are single points with any moment along the normal. Each listed charge's lowest state in the main cell was tested by our DFT code's search for lower electronic states. A charged cell is corrected to a lone defect by our own form of the dielectric-slab correction (after Komsa and others, Phys. Rev. X 4, 031044), with r²SCAN+rVV10's static polarisabilities and the far atoms' potentials.", "lab_check_and_known_error": "This kind missed its lab check for levels, sites and ionisation energies, and passed it for the type of doping. The levels were measured by tunnelling in Mo and W dichalcogenides on substrates, while these sheets are free, and are themselves uncertain by 0.1 to 0.35 eV. With spin–orbit shifts added, HSE06's one-electron levels missed 21 measured depths by 0.30 eV on average (14% of the gap, against a mark of 10%), mostly by being shallower, and ordered 87% of clearly different pairs rightly. Its charge transition levels missed 12 by 0.29 eV (15%), the screened hybrid's by 0.27 (14%), and both ordered only 55% rightly. HSE06 had the measured type of doping in 24 of 26 cases, and the site, shape or spin in 10 of 14, some of them measured on thicker crystals, and two hosts' ionisation energies missed by 3% on average. Before doubtful measurements were set aside those were 25 of 29, 10 of 15 and, for three hosts, 6%. No formation energy was checked against a measurement. In r²SCAN+rVV10, and mostly in Mo and W dichalcogenides, a cell about twice as large moved formation energies and levels by 0.02 eV on average (under 1% of the mean energy or gap), though a shallow carrier's can move by 0.2. In that functional VASP repeated 49 formation energies to 0.02 eV on average (0.7% of their mean size), and 99 levels to under 0.01 eV (0.3% of the gap). In 59 cases from across this kind, a search with three times the starts found an HSE06 state that was over 0.1 eV lower (4% of a typical gap) at 10 of 195 charges, by up to 0.85 eV, though at none in a Mo or W dichalcogenide.", "definitions": "A defect counts as named while its guests stay near their sites and no other atom leaves its own by most of a bond. Other defects of the same atoms, such as swaps, weren't searched in full. Charge transition levels are thermodynamic, between the lowest shapes and spins found at each charge, and include the weakly screened energy of charging a sheet in vacuum. Of the band gaps, only the screened hybrid's and G₀W₀'s have that energy too, so a level just beyond another method's edge (a negative depth) can be inside a free sheet's gap. The screened hybrid's depths can be a few tenths of an eV too large, as its gap is mostly wider than G₀W₀'s and lacks spin–orbit coupling. A substrate or a dielectric would narrow the gap, and make donors and acceptors shallower. A carrier spreads over the cell if its mean weight on the outer half of the atoms is over 60% of that on all. A charge that is only such a carrier isn't counted, and a method that doesn't hold a charge has no value for its levels. A defect that is positive at mid-gap acts as a donor, and one that is negative as an acceptor, while a neutral one may still be a deep trap. There two charges are given where a level lies within 0.1 eV, and a neutral defect's spread carrier counts as given up. The screening length is 2π times the in-plane polarisability. One-electron levels are Kohn–Sham eigenvalues above that method's valence band, aligned by the far atoms with no charge correction. They're among the ten bands on either side of the last filled one, less those that spread over the cell. Without spin or spin–orbit coupling each holds two electrons. HSE06's solid reservoirs have r²SCAN+rVV10's cells, which are scaled to its own minimum unless they hold layers, chains or molecules. In a limit that is rich in one of the host's elements, the monolayer sets the other's, and no further compound is considered. A method in which the monolayer is unstable against its elements has no such limits. Heights count from the bent sheet, and nearest atoms are in Å from the defect's middle, with z along the normal. Moments are Hirshfeld's. A small v is a vacancy.", "notes": ["At the charge +2, r²SCAN+rVV10 didn't hold a further hole at the defect.", "At the charge -2, r²SCAN+rVV10 didn't hold a further electron at the defect."], "host_values": {"lattice_constants_Å": {"HSE06": [4.091], "r²SCAN+rVV10": [4.064], "rev-vdW-DF2": [4.107]}, "bonds_in_HSE06_Å": {"Ga–Ga": [2.45], "Ga–Te": [2.67]}, "band_gap_eV": {"HSE06": 2.17, "screened hybrid": 2.83, "r²SCAN+rVV10": 1.85, "rev-vdW-DF2": 1.45, "r²SCAN+rVV10 with spin–orbit coupling": 1.71, "G₀W₀ from r²SCAN, on HSE06's structure": 2.87}, "valence_band_from_the_vacuum_eV": {"HSE06": -5.73, "screened hybrid": -6.09, "r²SCAN+rVV10": -5.54, "rev-vdW-DF2": -5.5, "r²SCAN+rVV10 with spin–orbit coupling": -5.41}, "static_screening_length_in_r²SCAN+rVV10_Å": 44.5, "carriers_trapped_by_the_perfect_sheet": {"about": "In the same cells and methods, the sheet with no defect was searched for a pair of holes or of electrons that traps itself, from joined atoms and broken bonds, and in HSE06 for a single carrier, from a few distortions. A positive depth means that they are lower trapped than in the band, and a negative one that the state is metastable. No barrier to trapping was calculated, and none of this was checked against a measurement.", "states": [{"carriers": "a hole", "structure_in_HSE06": "No bond is made or broken. The largest moment is 0.07 μB, on Te.", "transition": "(+1/0)", "above_the_valence_band_eV": {"HSE06": -0.29, "screened hybrid": 0.07}}]}, "formation_energy_eV_per_formula_unit": {"HSE06": -0.93, "r²SCAN+rVV10": -0.72, "rev-vdW-DF2": -0.58}}, "formation_energy_when_neutral_eV": {"from solid Sb (R-3m) and solid Te (P3_121)": {"HSE06": 1.54, "r²SCAN+rVV10": 1.47, "rev-vdW-DF2": 1.34}, "on the two limits": "They are lower bounds, since a guest's own compounds with the host's elements may form first, which can raise them by several eV.", "Ga-rich, with Sb from solid Sb (R-3m)": {"HSE06": 0.61, "r²SCAN+rVV10": 0.75, "rev-vdW-DF2": 0.77}, "Te-rich, with Sb from solid Sb (R-3m)": {"HSE06": 1.54, "r²SCAN+rVV10": 1.47, "rev-vdW-DF2": 1.34}}, "charge_with_the_Fermi_level_at_mid_gap": {"HSE06": "-1", "screened hybrid": "-1", "r²SCAN+rVV10": "-1", "rev-vdW-DF2": "-1"}, "charges_stable_within_the_gap": {"HSE06": [1, 0, -1], "screened hybrid": [1, 0, -1]}, "charge_transition_levels": [{"transition": "(+1/0)", "from_the_vacuum_eV": {"HSE06": -5.45, "screened hybrid": -5.61, "r²SCAN+rVV10": -5.62, "rev-vdW-DF2": -5.54, "r²SCAN+rVV10 with spin–orbit coupling": -5.64}, "above_the_valence_band_eV": {"HSE06": 0.28, "screened hybrid": 0.48, "r²SCAN+rVV10": -0.08, "rev-vdW-DF2": -0.04, "r²SCAN+rVV10 with spin–orbit coupling": -0.23}, "below_the_conduction_band_eV": {"HSE06": 1.89, "screened hybrid": 2.36, "r²SCAN+rVV10": 1.93, "rev-vdW-DF2": 1.49, "r²SCAN+rVV10 with spin–orbit coupling": 1.94}}, {"transition": "(0/-1)", "from_the_vacuum_eV": {"HSE06": -4.87, "screened hybrid": -4.89, "r²SCAN+rVV10": -4.83, "rev-vdW-DF2": -4.92, "r²SCAN+rVV10 with spin–orbit coupling": -4.81}, "above_the_valence_band_eV": {"HSE06": 0.86, "screened hybrid": 1.2, "r²SCAN+rVV10": 0.7, "rev-vdW-DF2": 0.58, "r²SCAN+rVV10 with spin–orbit coupling": 0.6}, "below_the_conduction_band_eV": {"HSE06": 1.32, "screened hybrid": 1.63, "r²SCAN+rVV10": 1.15, "rev-vdW-DF2": 0.87, "r²SCAN+rVV10 with spin–orbit coupling": 1.11}}], "agreement_of_the_methods": "HSE06, r²SCAN+rVV10 and rev-vdW-DF2 agree on the sign of the formation energy from the elements, and span 0.20 eV, or 13% of the largest. HSE06, screened hybrid, r²SCAN+rVV10 and rev-vdW-DF2 agree on its charge at mid-gap. From the vacuum, the 4 functionals' (+1/0) levels span 0.17 eV, or 8% of HSE06's gap. From the vacuum, the 4 functionals' (0/-1) levels span 0.09 eV, or 4% of HSE06's gap.", "states": [{"charge": 1, "method": "HSE06", "net_spin_μB": 0, "structure": "One Sb lies 1.22 Å inwards from a site of Te, with 3 Ga at 2.69 Å and 1 Te at 2.79 Å.", "Bader_charges_e": ["Sb -0.15"], "one_electron_levels_in_the_gap_eV": {"HSE06": ["1.87: empty, 44% on Te, 35% on Ga, 21% on Sb", "2.07: empty, 63% on Ga, 31% on Te, 6% on Sb"], "r²SCAN+rVV10 with spin–orbit coupling": ["1.30 (×2): empty", "1.62 (×2): empty"]}, "charge_correction_eV": 0.67, "nearest_atoms": ["Sb 0.00 0.00 1.37", "Ga 0.00 -2.69 1.28", "Ga 2.33 1.35 1.28", "Ga -2.33 1.35 1.28", "Te 0.00 0.00 -1.43", "Ga -2.43 1.40 -1.17", "Ga 0.00 -2.81 -1.16", "Ga 2.43 1.40 -1.17"], "next_states_found": [{"higher_by_eV": {"HSE06": 0.32}, "net_spin_μB": 0, "structure": "One Sb lies 0.44 Å inwards from a site of Te, with 3 Ga at 2.60 Å."}]}, {"charge": 0, "method": "HSE06", "net_spin_μB": 1, "structure": "One Sb lies 0.21 Å inwards from a site of Te, with 3 Ga at 2.62 Å.", "largest_moments_μB": ["Sb 0.52"], "Bader_charges_e": ["Sb -0.30"], "one_electron_levels_in_the_gap_eV": {"HSE06": ["0.11: up, filled, 47% on Te, 36% on Ga, 17% on Sb", "0.92: down, empty, 42% on Sb, 34% on Ga, 24% on Te"], "r²SCAN+rVV10 with spin–orbit coupling": ["0.09: filled", "0.47: empty"]}, "nearest_atoms": ["Sb 0.00 0.00 2.32", "Ga 0.00 -2.42 1.30", "Ga -2.09 1.21 1.30", "Ga 2.09 1.21 1.30", "Te 4.14 0.00 2.51", "Te 2.07 3.58 2.51", "Te -2.07 -3.59 2.51", "Te -2.07 3.58 2.51", "Te 2.07 -3.59 2.51", "Te -4.14 0.00 2.51", "Ga 0.00 -2.39 -1.17", "Ga -2.07 1.19 -1.17", "Ga 2.07 1.19 -1.17"]}, {"charge": -1, "method": "HSE06", "net_spin_μB": 0, "structure": "One Sb lies 0.23 Å outwards from a site of Te, with 3 Ga at 2.63 Å.", "Bader_charges_e": ["Sb -0.32"], "one_electron_levels_in_the_gap_eV": {"HSE06": ["0.05 (×2): filled, 57% on Te, 38% on Ga, 5% on Sb", "0.31: filled, 40% on Te, 37% on Ga, 22% on Sb"], "r²SCAN+rVV10 with spin–orbit coupling": ["0.12 (×2): filled", "0.24 (×2): filled"]}, "charge_correction_eV": 0.67, "nearest_atoms": ["Sb 0.00 0.00 2.77", "Ga 0.00 -2.22 1.36", "Ga -1.92 1.11 1.36", "Ga 1.92 1.11 1.36", "Te -2.06 3.56 2.51", "Te 2.05 -3.56 2.51", "Te 4.11 0.01 2.51", "Te -4.11 0.00 2.51", "Te -2.05 -3.56 2.51", "Te 2.06 3.56 2.51"]}], "run_times": ["r²SCAN+rVV10 single point in our DFT code (36 atoms): 15 s on 4 vCPUs (AMD EPYC).", "r²SCAN+rVV10 rough relaxations of the search, up to eight in turn, in our DFT code, 16 runs (36 atoms): 35 to 1,821 s each on 4 vCPUs (AMD EPYC 9755).", "relaxations with a learned potential, and not DFT (36 atoms): 4 s on one shared H100.", "r²SCAN+rVV10 single point in our DFT code, 5 runs (144 atoms): 76 to 413 s each on 16 vCPUs (AMD EPYC, AMD EPYC 9755).", "r²SCAN+rVV10 relaxation in our DFT code, 5 runs (144 atoms): 184 to 513 s each on 16 vCPUs (AMD EPYC 9755, Intel Xeon 6975P-C).", "HSE06 single point in our DFT code (144 atoms): 19 s on one H200.", "HSE06 relaxation in our DFT code, 8 runs (144 atoms): 16 to 29 s each on one H100.", "r²SCAN+rVV10 relaxation in our DFT code, in which at least one calculation stopped for want of memory (144 atoms): 354 s on 16 vCPUs (AMD EPYC 9755).", "r²SCAN+rVV10 relaxation in our DFT code (144 atoms): 44 s on one H100.", "HSE06 search for a lower electronic state in our DFT code, 3 runs (144 atoms): 47 to 57 s each on one H100.", "r²SCAN+rVV10 search for a lower electronic state in our DFT code, in which at least one calculation stopped for want of memory, 2 runs (144 atoms): 281 to 482 s each on 16 vCPUs (AMD EPYC 9755, Intel Xeon 6975P-C).", "r²SCAN+rVV10 search for a lower electronic state in our DFT code, 2 runs (144 atoms): 17 to 28 s each on one H100.", "screened hybrid single point in our DFT code (144 atoms): 62 s on one H200.", "screened hybrid single point with a search for a lower electronic state in our DFT code, 3 runs (144 atoms): 68 to 178 s each on one H100.", "rev-vdW-DF2 single point in our DFT code (144 atoms): 58 s on 16 vCPUs (AMD EPYC).", "rev-vdW-DF2 relaxation with a search for a lower electronic state in our DFT code, 3 runs (144 atoms): 222 to 478 s each on 16 vCPUs (AMD EPYC 9755, Intel Xeon 6975P-C).", "r²SCAN+rVV10 spin–orbit single point in our DFT code (144 atoms): 23 s on one H200.", "r²SCAN+rVV10 spin–orbit single point with a search for a lower electronic state in our DFT code, 3 runs (144 atoms): 17 to 57 s each on one H100.", "r²SCAN+rVV10 search for a lower electronic state in our DFT code, 2 runs (144 atoms): 450 to 797 s each on 16 vCPUs (AMD EPYC 9755)."]}